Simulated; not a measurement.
{"formula": "V6CoIr", "space_group": "Pm-3", "property": "electric field gradients and quadrupole couplings", "method": {"name": "r²SCAN", "program": "dft", "known_error": "In our tests on 74 crystals, none a known magnet or with a U, 83 quadrupole couplings lay typically 10% from the measured ones, but small ones can be far off, and in four salts with nearly degenerate d orbitals Fe's Mössbauer splittings were mostly 1.6 to 3 times too large."}, "notes": ["The gradients are for atoms at rest. Vzz is the tensor's principal value of largest size. A coupling is the size of eQVzz/h, for the isotope's tabulated quadrupole moment Q (Stone, IAEA, INDC(NDS)-0833, 2021).", "Spin–orbit coupling is left out, which can move the gradients at and beside Ir. In our tests it moved some heavy elements' by next to nothing, and Bi's in Bi₂Se₃ by over half.", "The remaining notes are on the crystal's structure and ground state.", "r²SCAN puts the magnetic metals Cr, Fe and Co too low in energy beside many of their compounds, so one that has been made can seem unstable, most of all where that element is among its competing phases."], "caution": "Some of these results are doubtful; see the notes after them.", "structure": {"cell": {"a": 4.695}, "sites": [["V", "6f", 0.246, 0, 0.5], ["Co", "1a", 0, 0, 0], ["Ir", "1b", 0.5, 0.5, 0.5]], "relaxed_in": "r²SCAN", "starting_structure": "a calculated one from the Materials Project"}, "values": {"sites": {"V": {"Vzz_1e21_V_per_m2": 2.27, "asymmetry": 0.93, "isotope": "51V", "quadrupole_coupling_size_MHz": 2.86, "highest_NQR_line_MHz": 0.555}, "Co": {"Vzz_1e21_V_per_m2": -0.09, "asymmetry": 0.8, "isotope": "59Co", "quadrupole_coupling_size_MHz": 0.964, "highest_NQR_line_MHz": 0.192}, "Ir": {"Vzz_1e21_V_per_m2": null}}}, "ground_state": {"method": "r²SCAN", "program": "dft", "energy_above_hull_meV_per_atom": 13, "magnetic_order": "antiferromagnetic"}, "notes_on_the_results": {"notes": ["In 10²¹ V/m², Vzz comes out as +0.31 (asymmetry 0.76) at Ir. That isn't given as a value, since this run lacks the harder PAW data that we use for that element.", "By Löwdin's projections, V's d orbitals hold 4.01 electrons, and dxy + dx²−y² − (dxz + dyz)/2 − dz² is −0.37, with z along the axis of Vzz. These counts move charge from anions to cations, so they compare only between sites with like neighbours, and to about 0.03 electron. A positive imbalance makes Vzz more positive, but uneven p orbitals, which aren't counted, often outweigh it.", "At Co, a coarser mesh of k-points may change the gradient by up to a quarter, or by 0.04 × 10²¹ V/m² where it is small.", "The gradients are those of the magnetic state, whose order, uneven filling of the orbitals or slight distortion can give a site a gradient or an asymmetry that the structure's symmetry forbids. Where it makes a site's atoms differ, the largest is given. Vzz runs from ±2.17 to 2.27 at V. An NQR line leaves out the hyperfine field of that order, which would split it.", "Where the asymmetry is near 1, Vzz's sign and axis say little.", "The remaining notes are on the crystal's structure and ground state.", "DFT often gives a metal weak moments that the real one lacks, so this one's may not be real."]}, "run_times": {"this_property": ["r²SCAN single point with electric field gradients, 3 runs (16 atoms, spin-polarised): from 51 s to 89 s (both of those: 448 k-points) on 16 vCPUs (AMD EPYC), summing to 3.6 min.", "r²SCAN single point (16 atoms, 432 k-points, spin-polarised): 57 s on 16 vCPUs (AMD EPYC).", "Together these used 72 vCPU-minutes."]}}